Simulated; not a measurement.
{"formula": "Sr6Co4O13", "space_group": "C2/m", "property": "electric field gradients and quadrupole couplings", "method": {"name": "r²SCAN+U (U = 2.3 eV on Co)", "program": "dft", "known_error": "In our tests on 74 crystals, none a known magnet or with a U, 83 quadrupole couplings lay typically 10% from the measured ones, but small ones can be far off, and in four salts with nearly degenerate d orbitals Fe's Mössbauer splittings were mostly 1.6 to 3 times too large."}, "notes": ["The gradients are for atoms at rest. Vzz is the tensor's principal value of largest size. A coupling is the size of eQVzz/h, for the isotope's tabulated quadrupole moment Q (Stone, IAEA, INDC(NDS)-0833, 2021). A site's number counts its element's sites in the structure's order.", "The gradients are those of the magnetic state, whose order, uneven filling of the orbitals or slight distortion can give a site a gradient or an asymmetry that the structure's symmetry forbids. Where it makes a site's atoms differ, the largest is given. An NQR line leaves out the hyperfine field of that order, which would split it.", "The remaining notes are on the crystal's structure and ground state.", "In our tests on oxides, the gap in r²SCAN with a U missed measured ones by 0.5 eV on average, and was about as often too wide as too narrow.", "r²SCAN+U can choose the wrong magnetic order, or give one to a crystal that really has none.", "With a U, an order of the d orbitals can distort a crystal far more than it really does."], "caution": "The crystal's structure or ground state is in some doubt; see the notes after the results.", "structure": {"cell": {"a": 19.788, "b": 5.513, "c": 5.505, "beta": 90.24}, "sites": [["Sr", "2a", 0, 0, 0], ["Sr", "2d", 0, 0.5, 0.5], ["Sr", "4i", 0.1798, 0, 0.9985], ["Sr", "4i", 0.3227, 0, 0.4998], ["Co", "4i", 0.1061, 0, 0.5001], ["Co", "4i", 0.4054, 0, 0.0017], ["O", "2b", 0, 0.5, 0], ["O", "4i", 0.1998, 0, 0.4994], ["O", "4i", 0.311, 0, 0.0011], ["O", "8j", 0.0887, 0.2343, 0.7352], ["O", "8j", 0.0907, 0.2346, 0.2628]], "relaxed_in": "r²SCAN+U (U = 2.3 eV on Co)", "starting_structure": "a calculated one from the Materials Project"}, "values": {"sites": {"Sr1": {"Vzz_1e21_V_per_m2": 5.05, "asymmetry": 0.69, "isotope": "87Sr", "quadrupole_coupling_size_MHz": 37.3, "highest_NQR_line_MHz": 5.96}, "Sr2": {"Vzz_1e21_V_per_m2": 4.72, "asymmetry": 0.74, "isotope": "87Sr", "quadrupole_coupling_size_MHz": 34.8, "highest_NQR_line_MHz": 5.53}, "Sr3": {"Vzz_1e21_V_per_m2": -3.19, "asymmetry": 0.07, "isotope": "87Sr", "quadrupole_coupling_size_MHz": 23.5, "highest_NQR_line_MHz": 3.92}, "Sr4": {"Vzz_1e21_V_per_m2": -5.7, "asymmetry": 0.04, "isotope": "87Sr", "quadrupole_coupling_size_MHz": 42.1, "highest_NQR_line_MHz": 7.01}, "Co1": {"Vzz_1e21_V_per_m2": 15.4, "asymmetry": 0.31, "Vzz_axis": "at 16° to its shortest bond (to O)", "isotope": "59Co", "quadrupole_coupling_size_MHz": 157, "highest_NQR_line_MHz": 33.3}, "Co2": {"Vzz_1e21_V_per_m2": 8.66, "asymmetry": 0.03, "Vzz_axis": "along a (towards a neighbouring O)", "isotope": "59Co", "quadrupole_coupling_size_MHz": 87.9, "highest_NQR_line_MHz": 18.8}, "O1": {"Vzz_1e21_V_per_m2": 7.09, "asymmetry": 0.02, "isotope": "17O", "quadrupole_coupling_size_MHz": 4.39, "highest_NQR_line_MHz": 1.32}, "O2": {"Vzz_1e21_V_per_m2": 4.69, "asymmetry": 0.07, "isotope": "17O", "quadrupole_coupling_size_MHz": 2.9, "highest_NQR_line_MHz": 0.87}, "O3": {"Vzz_1e21_V_per_m2": 2.99, "asymmetry": 0.05, "isotope": "17O", "quadrupole_coupling_size_MHz": 1.85, "highest_NQR_line_MHz": 0.554}, "O4": {"Vzz_1e21_V_per_m2": 10.7, "asymmetry": 0.72, "isotope": "17O", "quadrupole_coupling_size_MHz": 6.59, "highest_NQR_line_MHz": 1.83}, "O5": {"Vzz_1e21_V_per_m2": 12.3, "asymmetry": 0.54, "isotope": "17O", "quadrupole_coupling_size_MHz": 7.6, "highest_NQR_line_MHz": 2.17}}}, "ground_state": {"method": "r²SCAN+U", "program": "dft", "energy_above_hull_meV_per_atom": 19, "magnetic_order": "antiferromagnetic", "kind_of_order_is_decided_in_this_method": false}, "notes_on_the_results": {"notes": ["By Löwdin's projections, Co1's d orbitals hold 7.00 electrons, and dxy + dx²−y² − (dxz + dyz)/2 − dz² is +0.36, with z along the axis of Vzz; Co2's d orbitals hold 6.91 electrons, and dxy + dx²−y² − (dxz + dyz)/2 − dz² is +0.61, with z along the axis of Vzz. These counts move charge from anions to cations, so they compare only between sites with like neighbours, and to about 0.03 electron. A positive imbalance makes Vzz more positive, but uneven p orbitals, which aren't counted, often outweigh it.", "The remaining notes are on the crystal's structure and ground state.", "The crystal's structure is within 0.1 Å of space group Cmmm.", "The crystal's relaxation began in space group Cmmm with 23 atoms in the primitive cell, and didn't keep that symmetry.", "The electrons with a U may settle in several states, and this is the lowest that a search found in this cell."]}, "run_times": {"this_property": ["r²SCAN+U single point with electric field gradients (46 atoms, 64 k-points, spin-polarised): 1.9 min on 16 vCPUs (AMD EPYC).", "r²SCAN+U single point (46 atoms, 64 k-points, spin-polarised): 2.3 min on 16 vCPUs (AMD EPYC).", "Together these used 66 vCPU-minutes."]}}